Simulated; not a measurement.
{"formula": "CdInPS", "space_group": "R3m", "property": "point defect", "of": {"defect": "C on P's site"}, "method": {"name": "DD-RSH-CAM supercell at one k-point, with the atoms held where r²SCAN+rVV10 left them after a search in PBEsol, and corrected for its size", "program": "VASP 6.6.1, with our DFT code for the band gap and the permittivities, and pydefect 0.10.1 for the correction", "known_error": "Four deep acceptors' levels were 0.4 to 1.2 eV deeper than measured."}, "notes": ["Charges from +1 to −1 were calculated, in a supercell of 48 atoms whose images lie 11.0 Å apart. There, at one mean-value k-point, away from Γ, VASP relaxed ten defect structures with PBEsol, and then, with r²SCAN+rVV10, the best at each charge that the defect held. A relaxation stops, often at its first step in the second functional, once it is predicted to gain under 4 meV more in the first or 8 meV in the second, and that gain is counted. One that runs out of steps may have up to 50 meV left. The size correction (after Kumagai and Oba) uses a static permittivity of 10.6 to 10.8 by axis.", "The remaining notes are on the crystal's structure and ground state.", "The gap in r²SCAN+rVV10 is typically 20 to 30% too narrow, by our tests."], "caution": "Some of these results are doubtful; see the notes after them.", "values": {"stable_charges": null, "transition_levels": null}, "structure": {"cell": {"a": 4.148, "c": 20.371}, "sites": [["Cd", "3a", 0, 0, 0], ["In", "3a", 0, 0, 0.4966], ["P", "3a", 0, 0, 0.1242], ["S", "3a", 0, 0, 0.6208]], "relaxed_in": "r²SCAN+rVV10", "starting_structure": "a calculated one, made by putting other elements into a structure from the Materials Project or the Crystallography Open Database and relaxing it with the learned potential PET-OMat"}, "ground_state": {"method": "r²SCAN+rVV10", "program": "our DFT code", "energy_above_hull_meV_per_atom": 12, "magnetic_order": "none"}, "notes_on_the_results": {"notes": ["VASP then ran DD-RSH-CAM on two of the defect's structures and on the perfect cell, with the atoms held. Those are the states that were stable in r²SCAN or might become so, and the hybrid hasn't tested any other charge. The valence-band top is the perfect cell's highest level, moved by r²SCAN's step from its k-point to the true top, and the gap of 1.8 eV is DD-RSH-CAM's by our DFT code. DD-RSH-CAM's share of exact exchange falls from 100% at short range to 14% at long range, which is the inverse of the crystal's electronic permittivity, and is half way between at 0.4 Å.", "Its levels in DD-RSH-CAM aren't settled, since at a charge of 0 a carrier has a wide orbital, which in so small a cell gains up to 0.2 eV too much by exchange with itself.", "Counting from the valence-band top, the study from r²SCAN+rVV10's energies, in HSE06's gap of 1.6 eV, has (0/−1) shallow, about 0.056 eV from the valence-band top by a hydrogen-like model.", "These further numbers aren't settled. By DD-RSH-CAM's own states, at 0 and −1, (0/−1) lies 0.28 eV above the valence-band top. The energy of so spread a hole depends on the cell. At its one k-point, the perfect crystal's highest filled level lies 0.23 eV below the valence-band top, and the hole gains up to 0.23 eV by exchange with itself."]}, "run_times": {"this_property": ["Our DFT code, r²SCAN DFPT permittivity and Born charges with their ground state (4 atoms, 256 k-points, 864-point k-mesh for the density and further k-points of its own for the field's response): 66 s on 4 vCPUs (AMD EPYC).", "Our DFT code, RPA@r²SCAN dielectric matrix at one q-point with its ground state (4 atoms, 4 k-points, 908 empty bands, 150 eV screening cutoff): 6 s on 16 vCPUs (AMD EPYC).", "Our DFT code, DD-RSH-CAM single point (4 atoms, 196 k-points): 31 s on 16 vCPUs (AMD EPYC).", "Our DFT code, r²SCAN single point, 2 runs (4 atoms): 5 s (108 k-points) and 9 s (392 k-points) on 4 vCPUs (AMD EPYC).", "Our DFT code, r²SCAN single point with band energies, 2 runs (4 atoms, 108 k-points): 5 s (bands at 3 k-points) and 8 s (bands at 68 k-points) on 4 vCPUs (AMD EPYC).", "Our DFT code, HSE06 single point (4 atoms, 196 k-points): 12 s on 16 vCPUs (AMD EPYC).", "Our DFT code, r²SCAN single point with band energies (4 atoms, 196 k-points, bands at 4 k-points): 5 s on 4 vCPUs (AMD EPYC 9R45).", "Our DFT code, r²SCAN DFPT Γ-point phonons, permittivity and Born charges with their ground state (4 atoms, 256 k-points, 864-point k-mesh for the density and further k-points of its own for the field's response): 62 s on 4 vCPUs (Intel Xeon 6975P-C).", "pydefect, finite-size charge corrections, 11 runs: 2 to 5 s each on 4 vCPUs (AMD EPYC), summing to 27 s.", "Its runs, timed or not, include those on the perfect crystal, and the semilocal search for the defect's structures."]}}